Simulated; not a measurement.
{"material": "amorphous Zr₆₇W₂₁Si₁₂", "family": "amorphous metals", "design": {"base": "Zr", "second": "W", "second_percent": 21, "third": "Si", "third_percent": 12, "fourth": null, "fourth_percent": 0}, "nominal_atomic_percent": {"Si": 12.0, "W": 21.0, "Zr": 67.0}, "method": "The learned potential PET-MAD-S 1.6 cooled 6 melts of about 100 atoms (starting temperature 2600 to 3000 K) at 29 to 33 K/ps, with its pressure corrected to DFT's, to 45% of their starting temperature, and then to 300 K in a few ps. r²SCAN then relaxed each glass's atoms and volume at 0 K. So fast a quench leaves more disorder than a real glass has, and the composition may really crystallise or unmix. VASP then calculated the cells in r²SCAN at one k-point, without spin. A cell counts as relaxed if no force is over 0.15 eV/Å. For the moduli, our DFT code relaxed the atoms of each cell further, to a tolerance of 0.01 eV/Å, in r²SCAN at one k-point, at VASP's volume and with spin treated as in VASP. In the cells that gave moduli, atoms moved by up to 1.31 Å, so some of the moduli are of a slightly different structure from the other values'. Our DFT code then relaxed the atoms again under each of six strains, at ±1%. A cell gives no moduli if an atom then moves by over 0.15 Å. The cells that stay elastic may be stiffer than the others. One k-point is coarse for a metal, so a finer mesh could move the moduli either way. The moduli are Voigt's averages, an upper bound. Neighbours are counted within the mean of their solid-angle shells, and their means are over the atoms. The mean bond length averages each kind of bond's median. The formation energy is from the elements' crystals and molecules, whose runs had their own cutoff and k-meshes, with no correction.", "check_against_measurements": {"summary": "Against measurements on amorphous metals, this method's mean error, and its root-mean-square error in a change, were: density 3% high and 9% (31 cases); Young's modulus 9% low and 17% (58 cases, and 2 with no value). Over amorphous materials of all sorts, they were 1% high and 2% for 50 bond lengths, and 1% high and 13% for 53 coordination numbers. No formation energy or thermal conductivity was compared. Magnetisations were compared almost only for alloys rich in Fe, Co and Ni. The spins start parallel, so a dilute alloy can keep a moment here and really be no ferromagnet, as Co₄₅Y₅₅ did, with 0.12 T. Moduli for which DFT relaxed the atoms under strain, as here, weren't compared with measurements. In those that were, a learned potential proposed how the atoms shift, which relaxes them less fully, and so gives stiffer values. So this record's method is probably further below measured moduli, on average, than that comparison shows.", "properties": {"density": {"bar": "missed, with an error in a change of 9%, against a bar of 5.5% and 80% for predicting no change", "least_change_taken_as_resolved": "10%"}, "Young's modulus": {"bar": "unchecked", "least_change_taken_as_resolved": "22%"}}}, "caution": "Some of these results are doubtful; see the notes after them.", "density_g_per_cm3": {"mean": 8.342, "standard_error": 0.013, "cells": 6}, "youngs_modulus_gpa": {"mean": 79.888, "standard_error": 3.817, "cells": 5}, "mean_coordination": {"mean": 12.277, "standard_error": 0.012, "cells": 6}, "mean_bond_length_angstrom": {"mean": 3.083, "standard_error": 0.003, "cells": 6}, "formation_energy_ev_per_atom": {"mean": -0.05, "standard_error": 0.004, "cells": 6}, "reuss_lower_bound_on_youngs_modulus_gpa": 66.392, "neighbours": {"Si": {"Si": {"number": 0.222, "median_distance_angstrom": 3.457}, "W": {"number": 1.583, "median_distance_angstrom": 2.611}, "Zr": {"number": 7.875, "median_distance_angstrom": 2.823}}, "W": {"Si": {"number": 0.905, "median_distance_angstrom": 2.611}, "W": {"number": 2.048, "median_distance_angstrom": 2.727}, "Zr": {"number": 8.532, "median_distance_angstrom": 3.037}}, "Zr": {"Si": {"number": 1.41, "median_distance_angstrom": 2.823}, "W": {"number": 2.674, "median_distance_angstrom": 3.037}, "Zr": {"number": 8.905, "median_distance_angstrom": 3.247}}}, "notes_on_the_results": {"remarks": ["Cell 6 gave no elastic constants. An atom moved by over 0.15 Å under a strain of 1%, which doesn't count as elastic.", "For Si–Si, over half of the pairs counted lie more than 0.4 Å beyond the sum of their covalent radii, so the figures may take in near contacts as well as bonds."]}, "run_times": ["tight r²SCAN relaxation in our DFT code, 6 runs (100 atoms): 36 to 145 s each on 16 vCPUs (AMD EPYC, Intel Xeon).", "r²SCAN relaxations in our DFT code at a strain of each sign, 31 runs (100 atoms): 59 to 227 s each on 16 vCPUs (AMD EPYC, Intel Xeon)."]}